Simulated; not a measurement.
{"series": "Monolayers with Y on the site of a cation beside O on the site of an anion", "what_changes": "the host", "about": "These values are gathered from the members' own records, and the series may have further members that aren't given here. A pair of members is compared in the methods that have both. The methods disagree on it if two put it in opposite orders, each by more than any stated margin, and it's otherwise too close to tell if one is within that margin. Signs are counted likewise. A percentage is null where the mean size is within the margin. Agreement between methods doesn't show that they're right.", "quantities": [{"quantity": "the neutral defect's formation energy, with every element from its own phase, in eV", "methods_and_checks": ["Plane-wave DFT, of single defects or pairs in free-standing monolayers, in cells of 72 to 252 sites at Γ, with no spin–orbit coupling. Each charge's lowest shape and spin was searched for, and charged cells are corrected to a lone defect. HSE06, r²SCAN+rVV10 and rev-vdW-DF2 are relaxed on their own lattices. The screened hybrid, whose exact exchange follows the sheet's screening, is a single point on HSE06's structure. X_Y is X on a site of Y, v a vacancy, ad an adatom and i an interstitial. The levels missed their lab check, by about 15% of the gap against 12 that were measured on substrates, and ordered those no better than chance. HSE06's type of doping was right in 24 of 26 cases. No formation energy was checked against a measurement."], "members": [{"member": "Y_Mo–O_S in MoS₂", "HSE06": -0.39, "r²SCAN+rVV10": -1.15, "rev-vdW-DF2": -0.96}, {"member": "Y_Mo–O_Se in MoSe₂", "HSE06": -1.48, "r²SCAN+rVV10": -2.2, "rev-vdW-DF2": -2.02}, {"member": "Y_Mo–O_Te in MoTe₂", "HSE06": -2.88, "r²SCAN+rVV10": -3.49, "rev-vdW-DF2": -3.21}], "agreement": {"margin": 0.1, "all methods": {"on_each_member's_sign": {"agree": 3, "disagree": 0}, "on_each_pair's_order": {"agree": 3, "disagree": 0}}, "r²SCAN+rVV10 against HSE06": {"on_each_member's_sign": {"agree": 3, "disagree": 0}, "on_each_pair's_order": {"agree": 3, "disagree": 0}, "mean_difference": -0.697, "mean_absolute_difference_as_percent_of_the_mean_size": 44.0, "mean_absolute_difference_in_changes_between_members_as_percent_of_their_mean_size": 6.0}, "rev-vdW-DF2 against HSE06": {"on_each_member's_sign": {"agree": 3, "disagree": 0}, "on_each_pair's_order": {"agree": 3, "disagree": 0}, "mean_difference": -0.48, "mean_absolute_difference_as_percent_of_the_mean_size": 30.3, "mean_absolute_difference_in_changes_between_members_as_percent_of_their_mean_size": 9.6}}}, {"quantity": "the (+1/0) level, in eV above the middle of each method's own gap", "methods_and_checks": ["Plane-wave DFT, of single defects or pairs in free-standing monolayers, in cells of 72 to 252 sites at Γ, with no spin–orbit coupling. Each charge's lowest shape and spin was searched for, and charged cells are corrected to a lone defect. HSE06, r²SCAN+rVV10 and rev-vdW-DF2 are relaxed on their own lattices. The screened hybrid, whose exact exchange follows the sheet's screening, is a single point on HSE06's structure. X_Y is X on a site of Y, v a vacancy, ad an adatom and i an interstitial. The levels missed their lab check, by about 15% of the gap against 12 that were measured on substrates, and ordered those no better than chance. HSE06's type of doping was right in 24 of 26 cases. No formation energy was checked against a measurement."], "members": [{"member": "Y_Mo–O_S in MoS₂", "note": "HSE06's gap is 2.22 eV.", "HSE06": -1.1, "screened hybrid": -1.08, "r²SCAN+rVV10": -1.04, "rev-vdW-DF2": -1.03}, {"member": "Y_Mo–O_Se in MoSe₂", "note": "HSE06's gap is 1.98 eV.", "HSE06": -1.05, "screened hybrid": -1.02, "r²SCAN+rVV10": -0.96, "rev-vdW-DF2": -0.92}, {"member": "Y_Mo–O_Te in MoTe₂", "note": "HSE06's gap is 1.57 eV.", "HSE06": -0.89, "screened hybrid": -0.84, "r²SCAN+rVV10": -0.79, "rev-vdW-DF2": -0.72}], "agreement": {"margin": 0.1, "all methods": {"on_each_member's_sign": {"agree": 3, "disagree": 0}, "on_each_pair's_order": {"agree": 2, "disagree": 0, "too_close_to_tell": 1}}, "screened hybrid against HSE06": {"on_each_member's_sign": {"agree": 3, "disagree": 0}, "on_each_pair's_order": {"agree": 2, "disagree": 0, "too_close_to_tell": 1}, "mean_difference": 0.0333, "mean_absolute_difference_as_percent_of_the_mean_size": 3.3, "mean_absolute_difference_in_changes_between_members_as_percent_of_their_mean_size": 14.3}, "r²SCAN+rVV10 against HSE06": {"on_each_member's_sign": {"agree": 3, "disagree": 0}, "on_each_pair's_order": {"agree": 2, "disagree": 0, "too_close_to_tell": 1}, "mean_difference": 0.0833, "mean_absolute_difference_as_percent_of_the_mean_size": 8.2, "mean_absolute_difference_in_changes_between_members_as_percent_of_their_mean_size": 19.0}, "rev-vdW-DF2 against HSE06": {"on_each_member's_sign": {"agree": 3, "disagree": 0}, "on_each_pair's_order": {"agree": 2, "disagree": 0, "too_close_to_tell": 1}, "mean_difference": 0.123, "mean_absolute_difference_as_percent_of_the_mean_size": 12.2, "mean_absolute_difference_in_changes_between_members_as_percent_of_their_mean_size": 47.6}}}, {"quantity": "the (0/-1) level, in eV above the middle of each method's own gap", "methods_and_checks": ["Plane-wave DFT, of single defects or pairs in free-standing monolayers, in cells of 72 to 252 sites at Γ, with no spin–orbit coupling. Each charge's lowest shape and spin was searched for, and charged cells are corrected to a lone defect. HSE06, r²SCAN+rVV10 and rev-vdW-DF2 are relaxed on their own lattices. The screened hybrid, whose exact exchange follows the sheet's screening, is a single point on HSE06's structure. X_Y is X on a site of Y, v a vacancy, ad an adatom and i an interstitial. The levels missed their lab check, by about 15% of the gap against 12 that were measured on substrates, and ordered those no better than chance. HSE06's type of doping was right in 24 of 26 cases. No formation energy was checked against a measurement."], "members": [{"member": "Y_Mo–O_S in MoS₂", "note": "HSE06's gap is 2.22 eV.", "HSE06": -0.1, "screened hybrid": -0.1, "r²SCAN+rVV10": -0.15, "rev-vdW-DF2": -0.21}, {"member": "Y_Mo–O_Se in MoSe₂", "note": "HSE06's gap is 1.98 eV.", "HSE06": -0.08, "screened hybrid": -0.07, "r²SCAN+rVV10": -0.08, "rev-vdW-DF2": -0.19}, {"member": "Y_Mo–O_Te in MoTe₂", "note": "HSE06's gap is 1.57 eV.", "HSE06": -0.05, "screened hybrid": -0.02, "r²SCAN+rVV10": -0.03, "rev-vdW-DF2": -0.11}], "agreement": {"margin": 0.1, "all methods": {"on_each_member's_sign": {"agree": 0, "disagree": 0, "too_close_to_tell": 3}, "on_each_pair's_order": {"agree": 0, "disagree": 0, "too_close_to_tell": 3}}, "screened hybrid against HSE06": {"on_each_member's_sign": {"agree": 0, "disagree": 0, "too_close_to_tell": 3}, "on_each_pair's_order": {"agree": 0, "disagree": 0, "too_close_to_tell": 3}, "mean_difference": 0.0133, "mean_absolute_difference_as_percent_of_the_mean_size": null, "mean_absolute_difference_in_changes_between_members_as_percent_of_their_mean_size": null}, "r²SCAN+rVV10 against HSE06": {"on_each_member's_sign": {"agree": 0, "disagree": 0, "too_close_to_tell": 3}, "on_each_pair's_order": {"agree": 0, "disagree": 0, "too_close_to_tell": 3}, "mean_difference": -0.01, "mean_absolute_difference_as_percent_of_the_mean_size": null, "mean_absolute_difference_in_changes_between_members_as_percent_of_their_mean_size": null}, "rev-vdW-DF2 against HSE06": {"on_each_member's_sign": {"agree": 0, "disagree": 0, "too_close_to_tell": 3}, "on_each_pair's_order": {"agree": 0, "disagree": 0, "too_close_to_tell": 3}, "mean_difference": -0.0933, "mean_absolute_difference_as_percent_of_the_mean_size": null, "mean_absolute_difference_in_changes_between_members_as_percent_of_their_mean_size": null}}}]}